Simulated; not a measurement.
{"formula": "CaZr2Ir2", "space_group": "I4/mmm", "property": "relaxed structure and formation energy", "method": {"name": "r²SCAN", "program": "dft", "known_error": "On alloys and other crystals with few anions or none in our tests, it missed measured formation enthalpies by 0.05 eV per atom and volumes by 1.5% on average. Its competing phases and elements may have used one too. Put on one zero, their energies agreed within 0.13 meV per atom in nine of ten, but about one magnetic run in fifty ended in another state."}, "notes": ["A learned potential took the relaxation's first steps, and DFT finished it. No distortion of lower symmetry was looked for, except any that an order of spins or orbitals brings, so the crystal may be unstable against one.", "The values with spin–orbit coupling rest on a further run, with no atom moved. All the others leave it out.", "The hull is built from a list of measured and predicted phases of these elements, in the same method. Most of those were relaxed by a learned potential and then loosely by DFT, which in a few left the potential's cell as it was.", "In our tests the cohesive energies of 22 transition metals missed by 0.4 eV per atom on average, and a compound carries its elements' errors in proportion.", "The states at the Fermi level are averaged over about 0.1 eV.", "The formation energy is relative to fcc Ca, ω-Zr (lower in r²SCAN than its usual form) and fcc Ir.", "Our list of phases has no other structure of this formula, so none was compared."], "values": {"formation_energy_eV_per_atom": -0.775, "energy_above_hull_meV_per_atom": 2, "cohesive_energy_eV_per_atom": 6.32, "band_gap_eV": 0.0, "states_at_fermi_level_per_eV_per_atom": 0.7, "unenhanced_sommerfeld_coefficient_mJ_per_K2_per_mol_of_atoms": 1.66, "density_g_per_cm3": 8.99, "volume_Å3_per_atom": 22.42, "magnetic_order": "none", "formation_energy_with_spin_orbit_eV_per_atom": -0.771, "band_gap_with_spin_orbit_eV": 0.0, "states_at_fermi_level_with_spin_orbit_per_eV_per_atom": 0.65, "dimensions_of_bonding": 3, "is_polar": false, "nearest_neighbours_Å": {"Ir–Ir": 2.56, "Zr–Ir": 2.69, "Ca–Ir": 3.44}, "neighbours": {"Ca": "8 Ir at 3.44 Å and 8 Zr at 3.56 Å", "Zr": "4 Ir at 2.69 Å, 4 Zr at 3.19 Å and 4 Ca at 3.56 Å [distorted cuboctahedron]", "Ir": "1 Ir at 2.56 Å, 4 Zr at 2.69 Å and 4 Ca at 3.44 Å"}, "lowest_mixture_of_other_formulas": [{"formula": "ZrIr", "space_group": "Cmcm", "share_of_atoms": 0.8, "formation_energy_eV_per_atom": -0.972, "structure_is_from": "the Materials Project"}, {"formula": "Ca", "share_of_atoms": 0.2}], "energy_above_that_mixture_meV_per_atom": 2}, "structure": {"cell": {"a": 4.511, "c": 11.014}, "sites": [["Ca", "2a", 0, 0, 0], ["Zr", "4d", 0, 0.5, 0.25], ["Ir", "4e", 0, 0, 0.3839]], "relaxed_in": "r²SCAN", "before_relaxation": {"source": "a calculated one from the Open Quantum Materials Database", "space_group": "I4/mmm", "cell": {"a": 4.52, "c": 11.133}, "sites": [["Ca", "2a", 0, 0, 0], ["Zr", "4d", 0, 0.5, 0.25], ["Ir", "4e", 0, 0, 0.3841]]}}, "notes_on_the_results": {"notes": ["The relaxed crystal is itself among the listed phases, one from OQMD.", "No lower state came from starting with parallel or opposed spins."]}, "run_times": {"relaxation_and_ground_state": ["The learned potential PET-MAD, first guess at the structure, which DFT may not use (5 atoms): 16 s on 4 vCPUs (AMD EPYC).", "r²SCAN single point, 11 runs: from 6 s (5 atoms, 75 k-points, spin-polarised) to 43 s (10 atoms, 144 k-points, spin-polarised, light settings) on 4 vCPUs, summing to 2.7 min.", "r²SCAN relaxation (5 atoms, 400 k-points, 5 steps): 13 s on 4 vCPUs (AMD EPYC).", "r²SCAN single point with band energies (5 atoms, 400 k-points, bands at 184 k-points): 15 s on 4 vCPUs (Intel Xeon 6975P-C).", "r²SCAN single point with density of states (5 atoms, 243 k-points, 1,944-point k-mesh for the density of states): 13 s on 4 vCPUs (Intel Xeon Platinum 8488C).", "r²SCAN+SOC single point with density of states (5 atoms, 243 k-points, 1,944-point k-mesh for the density of states): 35 s on 4 vCPUs (Intel Xeon 6975P-C).", "Together these used 17 vCPU-minutes."]}}